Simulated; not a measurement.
{"formula": "LaNiO3", "space_group": "R-3c", "property": "magnetic ordering temperature, exchange couplings and magnons", "method": {"name": "r²SCAN linear response, with a classical Monte Carlo", "program": "The DFT code and UppASD 6.0.2"}, "notes": ["The spins are turned slightly, with all the electrons free to relax, and the energy is mapped on E = −Σ J e·e over pairs of unit vectors, so a positive J favours parallel spins.", "The response leaves out the U with which the crystal was relaxed.", "The Curie–Weiss temperature is much rougher than an ordering temperature, and can have the wrong sign where couplings compete.", "A coupling's neighbours are the number of such pairs that an atom of its first site has, on average.", "The remaining notes are on the crystal's structure and ground state.", "r²SCAN+U can choose the wrong magnetic order, or give one to a crystal that really has none."], "caution": "Some of these results are doubtful; see the notes after them.", "values": {"curie_temperature_K": 430, "mean_field_temperature_K": 744, "curie_weiss_temperature_K": 744, "model_keeps_the_order": true, "magnon_bandwidth_meV": 996, "spin_wave_stiffness_meV_Å2": 399, "exchange_stiffness_pJ_per_m": 2.8, "mean_spins_with_what_they_induce_μB": {"Ni": 1.0}, "chief_couplings": [{"pair": "Ni–Ni", "distance_Å": 3.85, "neighbours": 6, "J_meV": 41.9}, {"pair": "Ni–Ni", "distance_Å": 5.4, "neighbours": 6, "J_meV": -3.1}, {"pair": "Ni–Ni", "distance_Å": 5.48, "neighbours": 6, "J_meV": -3.4}, {"pair": "Ni–Ni", "distance_Å": 7.69, "neighbours": 6, "J_meV": -3.6}]}, "measured": ["Measurements find no magnetic order, down to 4 K, by beta-detected NMR, on a single crystal (Karner et al., arXiv:1906.07878, 2019).", "Measured: Curie-Weiss temperature -5 K (fit with temperature-independent susceptibility)."], "structure": {"cell": {"a": 5.484, "c": 13.115}, "sites": [["La", "6a", 0, 0, 0.25], ["Ni", "6b", 0, 0, 0], ["O", "18e", 0.446, 0, 0.25]], "relaxed_in": "r²SCAN+U (U = 2.4 eV on Ni)", "starting_structure": "a measured one from the Crystallography Open Database"}, "ground_state": {"method": "r²SCAN+U", "program": "dft", "energy_above_hull_meV_per_atom": 0, "magnetic_order": "ferromagnetic"}, "notes_on_the_results": {"notes": ["An oxide or a halide without a gap is often a false metal, whose couplings can be far from the real crystal's.", "In this calculation it is a metal.", "All of one atom's couplings add up to: Ni +192 meV. The model fades them out between 12 and 24 Å, and each sum is of the faded ones, though the chief couplings are given whole.", "In the model this order is stable against every small turn, so no spiral, canting or other order lies lower.", "Moments this small change their size as they turn, which the model leaves out, so the temperatures may be wrong by a factor of two or more.", "The magnons are from linear spin-wave theory without anisotropy. The higher magnons would be broadened by the electrons' spin flips. The model holds these small moments at a fixed size, so its magnons may be far off.", "The response is on a k-mesh of 729 points, with a smearing of 0.1 eV.", "A metal's distant couplings converge slowly. In our test on 142 metals of up to 16 atoms, by the force theorem, a k-mesh 1.5 times as fine, with the couplings faded out by 36 Å, changed the mean-field temperature by a median 1%. It changed those stiffnesses and magnon speeds that we would give as values by a median 3%, and one in ten by over 14%, and it reversed the order's stability against small turns in 9 of the metals.", "The remaining notes are on the crystal's structure and ground state.", "The Ni ions lie on a symmetry axis and, by a rough count from the net moment, may have their d level partly filled, and no run started from a Jahn–Teller distortion that alternates from ion to ion. So r²SCAN+U could have missed a gap that needs such a distortion, or an order of the orbitals or charges.", "The crystal comes out as a metal with its U, which suits insulators: a U favours moments, and an order of charges or orbitals that would open a gap can be missed."]}, "run_times": {"this_property": ["r²SCAN single point (10 atoms, 5×5×5 k-mesh, spin-polarised, light settings): 7 s on 4 vCPUs (AMD EPYC).", "r²SCAN single point with exchange couplings (10 atoms, 9×9×9 k-mesh, spin-polarised): 7.1 min on 4 vCPUs (Intel Xeon).", "UppASD, classical Heisenberg Monte Carlo temperature scan with the model's ground state and spin waves (2 spins and 1,020 couplings per cell, supercells of some thousands of spins): 5.3 min on 2 vCPUs (AMD EPYC).", "Together these used 39 vCPU-minutes."]}}